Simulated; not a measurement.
{"formula": "C15H10BF2NO", "space_group": "P-1", "property": "Bader charges", "method": {"name": "r²SCAN+rVV10, with Bader's analysis of the density", "program": "our DFT code", "known_error": "In our tests on over 100 crystals, our DFT code's and VASP's mean charges of an element differed by 0.01 e in the median, and by about 0.3 e at most, in perchlorates, where our DFT code's match a calculation with all the electrons."}, "notes": ["Sites are numbered by element in the order of the structure's list, and are given only where an element's atoms differ by 0.05 e or more.", "A Bader charge is not an oxidation state: in a salt it's usually smaller, and in an alloy it also counts how the atoms share the space.", "Our own script averages the atoms' charges, and gives any maximum of the density on a bond between two like atoms of a non-metal or metalloid to those atoms.", "The remaining notes are on the crystal's structure and ground state.", "In a crystal of molecules, the gap in r²SCAN+rVV10 was typically 35 to 45% narrower than by G₀W₀ in our tests."], "structure": {"cell": {"a": 7.093, "b": 8.525, "c": 9.135, "alpha": 96.81, "beta": 95.9, "gamma": 91.75}, "sites": [["C", "2i", 0.1023, 0.4215, 0.322], ["C", "2i", 0.1103, 0.2703, 0.366], ["C", "2i", 0.1409, 0.4469, 0.1814], ["C", "2i", 0.1529, 0.1447, 0.2666], ["C", "2i", 0.1878, 0.3208, 0.0818], ["C", "2i", 0.193, 0.1663, 0.1224], ["C", "2i", 0.241, 0.0362, 0.0168], ["C", "2i", 0.2701, 0.8844, 0.0602], ["C", "2i", 0.2987, 0.9389, 0.7708], ["C", "2i", 0.3057, 0.9614, 0.6211], ["C", "2i", 0.3162, 0.7627, 0.9614], ["C", "2i", 0.3311, 0.786, 0.813], ["C", "2i", 0.3493, 0.8378, 0.5211], ["C", "2i", 0.3751, 0.6617, 0.7076], ["C", "2i", 0.386, 0.6879, 0.5634], ["H", "2i", 0.0636, 0.5207, 0.3968], ["H", "2i", 0.0781, 0.2504, 0.4758], ["H", "2i", 0.1313, 0.5631, 0.1456], ["H", "2i", 0.1493, 0.0272, 0.3003], ["H", "2i", 0.2577, 0.8656, 0.1735], ["H", "2i", 0.2785, 0.0749, 0.5843], ["H", "2i", 0.3421, 0.6468, 0.995], ["H", "2i", 0.3581, 0.8567, 0.4069], ["H", "2i", 0.3984, 0.5463, 0.7433], ["H", "2i", 0.4201, 0.5947, 0.4806], ["B", "2i", 0.2348, 0.2327, 0.8241], ["O", "2i", 0.2315, 0.3516, 0.9496], ["N", "2i", 0.2592, 0.0614, 0.8754], ["F", "2i", 0.0648, 0.2261, 0.7304], ["F", "2i", 0.3873, 0.2718, 0.749]], "relaxed_in": "r²SCAN+rVV10", "starting_structure": "a measured one from the Crystallography Open Database"}, "values": {"mean_charges_e": {"C": 0.09, "H": 0.08, "B": 2.45, "O": -1.39, "N": -1.5, "F": -0.86}, "charges_of_unlike_sites_e": {"C1": -0.03, "C2": -0.02, "C3": -0.01, "C4": -0.04, "C5": 0.6, "C6": 0.0, "C7": 0.5, "C8": 0.0, "C9": 0.42, "C10": -0.01, "C11": -0.02, "C12": 0.01, "C13": -0.02, "C14": -0.02, "C15": -0.02, "H1": 0.06, "H2": 0.08, "H3": 0.08, "H4": 0.06, "H5": 0.08, "H6": 0.1, "H7": 0.11, "H8": 0.06, "H9": 0.1, "H10": 0.07}, "mean_basin_volumes_Å3": {"C": 10.1, "H": 6.0, "B": 1.1, "O": 14.8, "N": 11.6, "F": 15.9}}, "ground_state": {"method": "r²SCAN+rVV10", "program": "our DFT code", "energy_above_hull_meV_per_atom": 175, "magnetic_order": "none"}, "notes_on_the_results": {"notes": ["The remaining notes are on the crystal's structure and ground state.", "Its volume ends 8% smaller than in the measured structure from which it began. The calculation leaves out thermal and zero-point expansion."]}, "run_times": {"this_property": ["Our DFT code, r²SCAN+rVV10 single point with Bader charges (60 atoms, 80 k-points): 71 s on 16 vCPUs (AMD EPYC)."]}}